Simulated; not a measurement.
{"formula": "Ba7Mg", "space_group": "Fm-3m", "property": "orbital make-up of the electronic states", "method": {"name": "r²SCAN, with Löwdin's projections of the states", "program": "our DFT code", "known_error": "In our tests on 61 crystals, our DFT code and VASP agreed within 0.05 eV on a centre and 1 point on a share nine times in ten, but another choice of orbitals often changes a share by 10 to 60% of itself, and typically moves a centre by 0.1 eV, or by 0.3 for an early metal's d and 0.7 for a metal's p."}, "notes": ["Our DFT code projects the states on free atoms' orbitals, made orthogonal by Löwdin's method, and our own script averages over energy, so counts and shares are approximate."], "caution": "Some of these results are doubtful; see the notes after them.", "structure": {"cell": {"a": 12.397}, "sites": [["Ba", "4a", 0, 0, 0], ["Ba", "24d", 0, 0.25, 0.25], ["Mg", "4b", 0.5, 0.5, 0.5]], "relaxed_in": "r²SCAN", "starting_structure": "a calculated one from the Alexandria database"}, "values": {"filled_shells": null, "shares_at_the_fermi_level_percent": null}, "ground_state": {"method": "r²SCAN", "program": "our DFT code", "energy_above_hull_meV_per_atom": 75, "magnetic_order": "antiferromagnetic"}, "notes_on_the_results": {"notes": ["A run for this analysis departs from the ground state's: a moment differs by 0.17 μB. So one of the two isn't converged, or they are in different states. For that reason its figures, which follow, don't count as the crystal's values. Filled states per atom, of the shells that this analysis covers, with their centre, and in brackets their mean energies around the 10% and the 90% mark: Ba 5p, 6.0 electrons at −14.67 eV (−14.90 to −14.45). Energies are from the Fermi level, and states are counted down to −17 eV. A shell may have gaps between its marks, and a little weight in a distant band can pull either one far out.", "A run for this analysis departs from the ground state's: a moment differs by 0.17 μB. So one of the two isn't converged, or they are in different states. For that reason its figures, which follow, don't count as the crystal's values. States at the Fermi level, per eV and per atom of each element: Ba 5d 1.101. So the states there are 81% Ba 5d and 19% in other orbitals. The d shell of Ba is wide enough to take in part of its neighbours' states, so its share can be too high. All the states, of both spins, per eV and atom: 1.196 at the Fermi level. Below it they average 1.329 over 0.3 eV and 0.997 over 1.5 eV, and above it 1.190 and 1.730. Within 1.5 eV of the Fermi level, and averaged over about 0.1 eV, that density is highest (2.58) at +1.00 eV. It is lowest (0.19) at the lower end of that range.", "The remaining notes are on the crystal's structure and ground state.", "DFT often gives a metal weak moments that the real one lacks, so this one's may not be real.", "In its magnetic order, a distortion shifts atoms by up to 0.05 Å, which is averaged out in the structure that is given."]}, "run_times": {"this_property": ["Our DFT code, r²SCAN single point with density of states, 6 runs (16 atoms, 9×9×9 k-mesh for the density of states, spin-polarised): from 11 min (5×5×5 k-mesh) to 38 min (7×7×7 k-mesh) on 16 vCPUs (AMD EPYC), summing to 2.4 h.", "Our DFT code, r²SCAN single point with density of states, 2 runs (16 atoms, 7×7×7 k-mesh, 9×9×9 k-mesh for the density of states, spin-polarised): 19 to 20 min each on 32 vCPUs (AMD EPYC).", "Our DFT code, r²SCAN single point with density of states, with its SCF unconverged, 2 runs (16 atoms, 7×7×7 k-mesh, 9×9×9 k-mesh for the density of states, spin-polarised): 17 to 19 min each on 16 vCPUs (AMD EPYC).", "Together these used 68 vCPU-hours.", "Of these, the runs added for the analysis of the shells (methods run: r²SCAN) used 31 vCPU-hours.", "Of these, the runs added for the analysis of the Fermi level (methods run: r²SCAN) used 37 vCPU-hours.", "A calculation may also rest on runs that weren't added for it."]}}